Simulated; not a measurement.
{"formula": "CaTiSiO5", "space_group": "C2/c", "property": "point defect", "of": {"defect": "Li on Ca's site"}, "method": {"name": "DD-RSH-CAM supercell at one k-point, with the atoms held where r²SCAN left them after a search in PBEsol, and corrected for its size", "program": "VASP 6.6.1, with our DFT code for the band gap and the permittivities, and pydefect 0.10.1 for the correction", "known_error": "Four deep acceptors' levels were 0.4 to 1.2 eV deeper than measured."}, "notes": ["Charges from +3 to −1 were calculated, in a supercell of 80 atoms whose images lie 9.9 Å apart. There, at one mean-value k-point, away from Γ, VASP relaxed 17 defect structures with PBEsol, and then, with r²SCAN, the best at each charge that the defect held. A relaxation stops, often at its first step in the second functional, once it is predicted to gain under 4 meV more in the first or 8 meV in the second, and that gain is counted. One that runs out of steps may have up to 50 meV left. The size correction (after Kumagai and Oba) uses a static permittivity of 13 to 191 by axis.", "The remaining notes are on the crystal's structure and ground state.", "A measured crystal that otherwise matches it is reported with a distortion to a lower symmetry, which the calculated one lacks.", "In a wide-gap oxide of Ti, V, Nb, Ta, Mo or W, the gap in r²SCAN is typically 0 to 15% below the measured edge of absorption, by our tests."], "caution": "Some of these results are doubtful; see the notes after them.", "structure": {"cell": {"a": 6.574, "b": 8.697, "c": 7.038, "beta": 113.81}, "sites": [["Ca", "4e", 0, 0.3296, 0.25], ["Ti", "4a", 0, 0, 0], ["Si", "4e", 0, 0.681, 0.25], ["O", "4e", 0, 0.0702, 0.25], ["O", "8f", 0.1013, 0.2125, 0.6169], ["O", "8f", 0.1853, 0.4352, 0.9102]], "relaxed_in": "r²SCAN", "starting_structure": "a calculated one from the Materials Project"}, "values": {"stable_charges": null, "transition_levels": null}, "ground_state": {"method": "r²SCAN", "program": "our DFT code", "energy_above_hull_meV_per_atom": 0, "magnetic_order": "none"}, "notes_on_the_results": {"notes": ["VASP then ran DD-RSH-CAM on five of the defect's structures and on the perfect cell, with the atoms held. Those are the states that were stable in r²SCAN or might become so, and the hybrid hasn't tested any other charge. The valence-band top is the perfect cell's highest level, moved by r²SCAN's step from its k-point to the true top, and the gap of 6.4 eV is DD-RSH-CAM's by our DFT code. DD-RSH-CAM's share of exact exchange falls from 100% at short range to 24% at long range, which is the inverse of the crystal's electronic permittivity, and is half way between at 0.3 Å. Where a band edge is made of d levels whose shell isn't full, DD-RSH-CAM's gap can be far too wide: by 1 to 3 eV in the monoxides from MnO to NiO (Liu et al., 2020, J. Phys.: Condens. Matter 32, 015502). In our tests it is 0.7 eV too wide in TiO₂, whose shell is empty, and in LiCoO₂, whose cobalt has no moment, it is 6.5 eV where HSE06 gives 4.2.", "Its levels in DD-RSH-CAM aren't settled, since not every run finished soundly.", "Counting from the valence-band top, the study from r²SCAN's energies, in HSE06's gap of 4.7 eV, has (+2/0) at 0.84 eV; (0/−1) at 1.14 eV. That puts (+2/0) 3.85 eV and (0/−1) 3.55 eV below HSE06's conduction-band bottom. Not all of that study's levels are settled.", "These further numbers aren't settled. By DD-RSH-CAM's own states, at +2, +1, 0 and −1, (+2/0) lies 1.63 eV above the valence-band top, and (0/−1) lies 2.45 eV above the valence-band top."]}, "run_times": {"this_property": ["Our DFT code, r²SCAN DFPT permittivity and Born charges with their ground state (16 atoms, 48 k-points, further k-points of its own for the field's response): 12 s on 16 vCPUs (AMD EPYC).", "Our DFT code, RPA@r²SCAN dielectric matrix at one q-point with its ground state (16 atoms, 3 k-points, 768 empty bands, 150 eV screening cutoff): 13 s on 16 vCPUs (Intel Xeon).", "Our DFT code, DD-RSH-CAM single point (16 atoms, 30 k-points): 47 s on 16 vCPUs (Intel Xeon).", "Our DFT code, DD-RSH-CAM's screened stand-in single point with band energies (16 atoms, 30 k-points, bands at 5 k-points): 41 s on 16 vCPUs (AMD EPYC).", "Our DFT code, r²SCAN single point (16 atoms, 48 k-points): 8 s on 4 vCPUs (AMD EPYC).", "Our DFT code, HSE06 single point with band energies (16 atoms, 30 k-points, bands at 5 k-points): 61 s on 16 vCPUs (AMD EPYC).", "Our DFT code, r²SCAN single point with band energies (16 atoms, 120 k-points, bands at 4 k-points): 12 s on 4 vCPUs (AMD EPYC).", "Our DFT code, r²SCAN DFPT Γ-point phonons, permittivity and Born charges with their ground state (16 atoms, 48 k-points, further k-points of its own for the field's response): 27 s on 16 vCPUs (AMD EPYC).", "Our DFT code, r²SCAN DFPT Γ-point phonons with their ground state (16 atoms, 245 k-points): 56 s on 16 vCPUs (AMD EPYC).", "pydefect, finite-size charge corrections, 20 runs: 2 to 5 s each on 4 vCPUs (AMD EPYC), summing to 78 s.", "Its runs, timed or not, include those on the perfect crystal, and the semilocal search for the defect's structures."]}}